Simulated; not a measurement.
{"material": "amorphous SiO₂/largely crystalline HfO₂ with an oxide layer of 50% Sn and 50% Ti, at 10.9×10¹⁴ cations/cm²", "family": "thinner and thicker dipole layers between amorphous silica and largely crystalline hafnia", "design": {"dopant": "Ti", "codopant": "Sn", "share": 50, "cations": 12}, "added_cations_1e14_per_cm2": {"Sn": 5.44, "Ti": 5.44}, "method": "Learned potentials made this structure. NEP89 quenched the two films, and PET-MAD relaxed them, and then, with every mass set to 25 u, melted the middle of the stack at 5000 K, held it at 3200 K for 4.5 ps, cooled it to 1400 K in 9 ps and then to 100 K, and relaxed it. r²SCAN at 500 eV (PAW, Γ point, dipole correction) then relaxed it for up to 12 steps, towards 0.12 eV/Å. Atoms tagged 0 stayed where the potentials put them, and those tagged 2 moved as one body. The undoped stacks' and crystalline oxides' values were calculated beforehand in the DFT code, with the same PAW files. A threshold shift is the vacuum step of a blank, which is the same stack with a layer of HfO₂, less this stack's. The blank's layer has as many cations as this one. What HSE06 adds to the blank is taken from a blank with eight. No cell was tested for whether bonds still join the silica to the hafnia.", "check_against_measurements": "At this dose the method failed its check. With La, Al and Y, mean shifts from the blank were 0.37 V off, where predicting no shift gives 0.29, though the three came out in the measured order. From the stack with no layer, which wasn't the check's zero, they were 0.20 V off. The measured values were interpolated or scaled from other doses, and the other elements and quantities are unchecked at this one. No measured shift was compared for Sn. Measured with Ti alone, in other stacks: about +0.25 V for 1 nm of its oxide (Maeng et al., Applied Physics Letters 96, 082905, 2010).", "limits": "There is no silicon channel, gate metal or fixed charge, and the layer was put at the interface by hand. The potentials have no explicit long-range electrostatics. PET-MAD's energies favour large dipoles more than r²SCAN's do, so it probably exaggerates differences between layers. The slab's free faces can set its gap. The melt's height is fixed by an assumed volume for each oxide, which the added thickness mostly repeats.", "note": "This is one small glass. Its step scatters from glass to glass by 0.6 to 1.2 V, depending on the layer, so only the mean of many is a prediction. A state's shares are as the DFT code divides it among the atoms, and another division would give other shares.", "zero_of_the_shifts": "The blank only adds HfO₂ to HfO₂, which should shift nothing, yet its vacuum step lies 0.41 ± 0.05 V from that of the stack with no layer, for an unknown cause. So the zero of these shifts is unsure by about that much, and those from the blank were mostly more negative than the measured ones. This layer's mean shift is negative from the blank and positive from the stack with no layer, so the calculation doesn't show which way it moves a threshold.", "threshold_shift_of_all_cells_V": {"mean": -0.137, "standard_error": 0.065, "cells": 120, "mean_from_the_stack_with_no_layer": 0.294}, "r2SCAN": {"vacuum_step_hafnia_less_silica_eV": -1.596, "slab_gap_eV": 2.68, "highest_filled_state_shares": {"Si": 0.0, "O": 0.94, "Hf": 0.06, "Sn": 0.0, "Ti": 0.0}, "lowest_empty_state_shares": {"Si": 0.0, "O": 0.22, "Hf": 0.03, "Sn": 0.06, "Ti": 0.69}, "threshold_shift_V": 0.954, "largest_force_left_eV_per_angstrom": 0.046, "dopants": {"Sn": {"effective_coordination_number": 5.1, "oxygen_bond_angstrom": 2.046, "share_of_its_oxygens_on_Si": 0.26, "share_of_its_oxygens_on_Hf": 0.52}, "Ti": {"effective_coordination_number": 4.54, "oxygen_bond_angstrom": 1.883, "share_of_its_oxygens_on_Si": 0.13, "share_of_its_oxygens_on_Hf": 0.52}}, "Si_O_Si_bridges": 42, "oxygens_on_one_Si": 12, "O_O_bonds": 0}, "structure_from_the_learned_potentials": {"cell_angstrom": [10.5, 10.5, 31.0], "elements": "Si Si O O Si O Si O Si Si O O O O O O Si O O Si O O Si O O O O O Si O O O O Si O O Si Si O O Si O Si Si O O Si Si O O O O O O Si O O O O O O O Si O O Si O Si Si O O Si O O O O O O Hf O Hf O O O Hf O O O O O O O Hf O O Hf O O O Hf O Hf Hf Hf Hf O Hf O Hf Hf O Hf O O O O O Hf O O Hf Hf O O Hf Hf O O O O O O O O O Hf Hf O O O Hf O Hf Hf O O O Sn O O O O Sn O O O Sn O Ti O O Sn Ti O O O Sn O O Sn O Ti O O Ti O Ti O O Ti", "tags": "010100001110000111011110010011111110011000011100010101100011100111101110222111122111211111221222111121221221211221212112212121111211122211211112111111111111111111111111111111111111", "positions_angstrom": [[4.026, 0.804, 6.29], [7.131, 1.019, 12.533], [7.85, 9.579, 5.444], [5.502, 7.759, 9.436], [6.425, 9.243, 6.202], [7.815, 1.216, 8.658], [9.622, 6.257, 6.119], [5.628, 2.714, 8.937], [4.876, 7.929, 10.93], [1.294, 1.777, 11.14], [9.572, 4.144, 12.165], [0.784, 2.546, 5.599], [5.471, 4.987, 5.65], [0.204, 5.222, 5.419], [9.85, 6.064, 7.738], [3.674, 6.852, 10.91], [6.957, 2.143, 9.688], [2.005, 9.693, 9.452], [6.724, 6.075, 7.711], [6.436, 6.419, 9.236], [10.247, 4.377, 9.712], [3.54, 3.908, 10.392], [9.455, 3.449, 10.731], [9.876, 7.841, 5.772], [8.093, 5.905, 5.61], [4.368, 9.323, 11.632], [2.8, 4.302, 5.538], [1.184, 4.244, 7.612], [7.537, 6.802, 11.761], [6.578, 1.347, 11.043], [1.451, 6.273, 9.484], [2.064, 1.787, 9.687], [10.394, 3.276, 14.874], [4.672, 4.021, 9.267], [5.653, 5.159, 9.855], [3.598, 0.368, 7.823], [8.024, 10.09, 8.567], [2.085, 6.657, 10.932], [7.531, 5.558, 12.752], [4.524, 2.376, 6.134], [1.084, 0.961, 5.902], [5.212, 10.276, 5.818], [9.383, 9.387, 6.014], [8.776, 9.361, 11.352], [7.426, 6.891, 17.608], [1.736, 2.901, 12.208], [1.238, 4.073, 6.0], [2.177, 0.593, 8.612], [4.113, 4.438, 7.791], [5.013, 8.392, 14.056], [6.049, 7.687, 5.803], [1.877, 5.517, 12.088], [2.629, 0.649, 5.422], [7.834, 9.449, 10.038], [5.157, 1.149, 17.898], [6.734, 9.429, 7.804], [9.28, 9.691, 7.619], [1.032, 0.646, 7.49], [7.945, 3.328, 10.186], [10.208, 2.002, 10.817], [1.53, 8.054, 11.525], [10.432, 10.447, 5.321], [4.257, 4.004, 6.233], [8.428, 0.048, 12.386], [7.77, 6.502, 10.164], [1.265, 9.5, 10.876], [8.647, 7.936, 12.122], [0.467, 5.274, 8.632], [4.702, 9.737, 13.203], [6.072, 7.468, 11.897], [10.188, 9.542, 10.64], [6.55, 6.152, 6.117], [5.443, 9.769, 24.867], [7.909, 8.349, 23.525], [2.894, 9.892, 24.981], [1.279, 3.033, 21.245], [5.999, 0.431, 19.109], [0.144, 1.146, 22.942], [7.647, 6.412, 19.737], [10.416, 9.92, 25.024], [9.745, 1.346, 24.671], [7.202, 4.121, 15.306], [0.15, 8.208, 22.957], [1.996, 10.093, 17.239], [9.512, 4.683, 24.538], [1.97, 6.369, 17.31], [3.863, 10.045, 20.746], [1.265, 6.488, 21.165], [8.882, 3.344, 17.288], [0.244, 4.773, 22.982], [3.005, 6.55, 24.908], [7.933, 4.498, 23.354], [10.198, 1.295, 20.838], [0.509, 3.009, 24.817], [8.378, 6.375, 24.998], [6.665, 9.954, 23.298], [9.215, 9.947, 20.951], [10.265, 8.522, 16.018], [5.34, 4.806, 22.882], [10.223, 4.689, 21.007], [5.473, 1.293, 23.062], [10.429, 8.194, 20.836], [4.148, 8.232, 24.419], [1.838, 3.005, 23.292], [2.326, 9.983, 19.344], [2.661, 8.259, 23.005], [1.55, 9.955, 23.374], [6.447, 8.236, 19.516], [4.2, 1.046, 24.672], [5.116, 1.247, 20.918], [9.015, 7.93, 19.284], [9.57, 8.024, 24.576], [0.318, 6.435, 24.88], [5.325, 8.327, 22.791], [2.738, 4.797, 23.064], [6.344, 4.906, 19.235], [5.726, 1.736, 25.679], [5.018, 4.662, 20.788], [7.381, 9.334, 17.348], [8.596, 2.955, 25.38], [6.874, 6.324, 23.481], [2.459, 6.464, 19.263], [7.984, 0.865, 23.95], [3.826, 2.89, 21.091], [4.268, 4.933, 24.573], [0.492, 4.575, 13.416], [5.031, 3.027, 12.734], [6.53, 10.168, 21.321], [2.33, 4.072, 14.35], [3.424, 3.01, 24.742], [1.241, 9.916, 21.242], [6.487, 6.445, 21.391], [1.182, 1.251, 19.381], [5.497, 6.762, 24.855], [2.678, 1.141, 23.15], [1.632, 6.459, 23.31], [2.397, 3.015, 19.528], [8.56, 1.463, 19.387], [5.956, 4.288, 25.359], [6.126, 2.364, 17.478], [7.894, 10.05, 19.362], [3.809, 1.512, 18.831], [4.937, 8.277, 20.809], [6.785, 2.802, 24.44], [4.607, 5.456, 13.645], [7.587, 2.339, 13.401], [0.934, 4.735, 19.322], [6.354, 4.216, 13.557], [3.962, 6.544, 20.781], [3.434, 2.084, 16.029], [8.916, 4.72, 19.294], [3.508, 10.433, 14.054], [0.034, 10.488, 16.509], [9.276, 2.982, 21.31], [5.98, 0.2, 13.296], [9.156, 6.454, 21.252], [3.418, 4.091, 12.401], [1.305, 1.024, 15.305], [4.18, 6.967, 14.731], [0.202, 6.084, 14.592], [2.471, 7.527, 14.881], [7.461, 3.141, 18.858], [3.117, 0.358, 15.778], [3.537, 4.655, 19.242], [6.312, 2.824, 20.553], [9.637, 9.86, 18.142], [5.635, 8.325, 17.565], [4.877, 6.981, 16.374], [1.254, 3.402, 17.285], [8.508, 2.657, 15.341], [4.755, 10.389, 16.886], [1.746, 2.864, 15.615], [9.91, 6.224, 17.147], [1.579, 0.307, 11.789], [10.231, 4.583, 17.781], [8.923, 0.803, 15.701], [8.878, 7.993, 17.402], [3.886, 8.272, 18.815], [1.295, 8.245, 19.318], [1.0, 7.045, 15.887]]}, "structure_after_r2SCAN": {"cell_angstrom": [10.5, 10.5, 31.0], "elements": "Si Si O O Si O Si O Si Si O O O O O O Si O O Si O O Si O O O O O Si O O O O Si O O Si Si O O Si O Si Si O O Si Si O O O O O O Si O O O O O O O Si O O Si O Si Si O O Si O O O O O O Hf O Hf O O O Hf O O O O O O O Hf O O Hf O O O Hf O Hf Hf Hf Hf O Hf O Hf Hf O Hf O O O O O Hf O O Hf Hf O O Hf Hf O O O O O O O O O Hf Hf O O O Hf O Hf Hf O O O Sn O O O O Sn O O O Sn O Ti O O Sn Ti O O O Sn O O Sn O Ti O O Ti O Ti O O Ti", "tags": "010100001110000111011110010011111110011000011100010101100011100111101110222111122111211111221222111121221221211221212112212121111211122211211112111111111111111111111111111111111111", "positions_angstrom": [[4.026, 0.804, 6.29], [7.1, 0.938, 12.487], [7.85, 9.579, 5.444], [5.498, 7.736, 9.427], [6.425, 9.243, 6.202], [7.815, 1.216, 8.658], [9.622, 6.257, 6.119], [5.628, 2.714, 8.937], [4.876, 7.896, 10.916], [1.244, 1.746, 11.109], [9.549, 4.128, 12.134], [0.784, 2.546, 5.599], [5.471, 4.987, 5.65], [0.204, 5.222, 5.419], [9.85, 6.064, 7.738], [3.68, 6.812, 10.918], [6.935, 2.116, 9.687], [2.011, 9.69, 9.452], [6.724, 6.075, 7.711], [6.432, 6.397, 9.234], [10.217, 4.353, 9.679], [3.53, 3.886, 10.38], [9.426, 3.43, 10.698], [9.876, 7.841, 5.772], [8.093, 5.905, 5.61], [4.354, 9.289, 11.606], [2.8, 4.302, 5.538], [1.184, 4.244, 7.612], [7.526, 6.764, 11.761], [6.533, 1.272, 11.009], [1.441, 6.253, 9.51], [2.046, 1.783, 9.686], [10.323, 3.165, 14.828], [4.669, 4.01, 9.26], [5.644, 5.145, 9.861], [3.598, 0.368, 7.823], [8.024, 10.09, 8.567], [2.09, 6.629, 10.953], [7.492, 5.52, 12.758], [4.524, 2.376, 6.134], [1.084, 0.961, 5.902], [5.212, 10.276, 5.818], [9.383, 9.387, 6.014], [8.777, 9.3, 11.332], [7.273, 6.683, 17.494], [1.685, 2.878, 12.17], [1.238, 4.073, 6.0], [2.177, 0.593, 8.612], [4.113, 4.438, 7.791], [4.941, 8.333, 14.049], [6.049, 7.687, 5.803], [1.872, 5.49, 12.111], [2.629, 0.649, 5.422], [7.839, 9.415, 10.023], [4.973, 0.948, 17.811], [6.734, 9.429, 7.804], [9.28, 9.691, 7.619], [1.032, 0.646, 7.49], [7.899, 3.303, 10.217], [10.163, 1.973, 10.785], [1.559, 8.04, 11.533], [10.432, 10.447, 5.321], [4.257, 4.004, 6.233], [8.409, -0.014, 12.363], [7.761, 6.464, 10.169], [1.265, 9.471, 10.866], [8.65, 7.883, 12.118], [0.467, 5.274, 8.632], [4.671, 9.681, 13.178], [6.074, 7.462, 11.896], [10.191, 9.473, 10.627], [6.55, 6.152, 6.117], [5.194, 9.533, 24.783], [7.659, 8.114, 23.44], [2.644, 9.657, 24.896], [1.054, 2.811, 21.148], [5.799, 0.204, 19.019], [-0.102, 0.92, 22.859], [7.457, 6.204, 19.639], [10.167, 9.685, 24.939], [9.495, 1.11, 24.586], [7.13, 4.004, 15.258], [-0.102, 7.97, 22.871], [1.816, 9.878, 17.152], [9.262, 4.448, 24.453], [1.875, 6.182, 17.236], [3.637, 9.845, 20.664], [1.052, 6.257, 21.088], [8.743, 3.125, 17.211], [-0.007, 4.544, 22.899], [2.755, 6.314, 24.824], [7.684, 4.262, 23.269], [9.991, 1.071, 20.753], [0.259, 2.773, 24.733], [8.128, 6.14, 24.914], [6.415, 9.718, 23.213], [8.994, 9.722, 20.853], [10.121, 8.345, 15.94], [5.1, 4.584, 22.789], [10.006, 4.454, 20.918], [5.223, 1.058, 22.977], [10.22, 7.972, 20.747], [3.898, 7.997, 24.334], [1.588, 2.769, 23.207], [2.121, 9.761, 19.256], [2.411, 8.024, 22.92], [1.3, 9.72, 23.29], [6.271, 8.011, 19.416], [3.95, 0.81, 24.587], [4.902, 1.033, 20.826], [8.836, 7.727, 19.182], [9.321, 7.789, 24.491], [0.068, 6.2, 24.795], [5.074, 8.086, 22.709], [2.489, 4.562, 22.979], [6.155, 4.697, 19.139], [5.476, 1.501, 25.595], [4.814, 4.448, 20.689], [7.207, 9.13, 17.26], [8.346, 2.72, 25.295], [6.624, 6.089, 23.396], [2.267, 6.242, 19.213], [7.734, 0.63, 23.865], [3.616, 2.666, 21.017], [4.018, 4.698, 24.488], [0.476, 4.47, 13.385], [4.99, 2.945, 12.723], [6.266, 9.9, 21.234], [2.298, 3.924, 14.356], [3.175, 2.774, 24.657], [1.008, 9.7, 21.156], [6.285, 6.229, 21.295], [0.988, 1.028, 19.292], [5.247, 6.526, 24.77], [2.428, 0.906, 23.065], [1.382, 6.224, 23.226], [2.196, 2.793, 19.44], [8.36, 1.256, 19.291], [5.707, 4.053, 25.275], [5.957, 2.154, 17.398], [7.708, 9.845, 19.246], [3.631, 1.31, 18.746], [4.759, 8.098, 20.713], [6.536, 2.567, 24.355], [4.545, 5.396, 13.561], [7.562, 2.273, 13.32], [0.742, 4.54, 19.238], [6.306, 4.162, 13.508], [3.776, 6.352, 20.67], [3.317, 1.868, 16.02], [8.718, 4.488, 19.199], [3.439, 10.372, 13.971], [-0.127, 10.306, 16.414], [9.058, 2.752, 21.233], [5.961, 0.128, 13.288], [8.952, 6.235, 21.143], [3.387, 4.021, 12.373], [1.176, 0.857, 15.233], [4.082, 6.888, 14.653], [0.173, 5.969, 14.562], [2.397, 7.51, 14.872], [7.278, 2.938, 18.762], [2.963, 0.158, 15.699], [3.339, 4.429, 19.177], [6.101, 2.603, 20.438], [9.462, 9.671, 18.041], [5.46, 8.146, 17.482], [4.756, 6.781, 16.292], [1.143, 3.195, 17.246], [8.43, 2.525, 15.239], [4.586, 10.18, 16.804], [1.666, 2.692, 15.572], [9.793, 6.031, 17.099], [1.532, 0.289, 11.778], [10.089, 4.377, 17.68], [8.805, 0.658, 15.588], [8.72, 7.788, 17.307], [3.721, 8.104, 18.721], [1.109, 8.018, 19.244], [0.935, 6.934, 15.853]]}, "run_times": ["melt and quench of 2 cells with the learned potential PET-MAD, 64 runs (180 atoms): 2,502 to 6,397 s each on 4 vCPUs (AMD EPYC, Intel Xeon).", "r²SCAN relaxation, 127 runs (180 atoms): 124 to 801 s each on 16 vCPUs (AMD EPYC, Intel Xeon).", "HSE06 single point, 4 runs (180 atoms): 538 to 1,555 s each on 16 vCPUs (AMD EPYC, Intel Xeon)."]}